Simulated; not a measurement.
{"formula": "La4NiO8", "space_group": "Cmmm", "property": "Seebeck coefficient against doping and temperature", "of": {"carriers": "electrons"}, "method": {"name": "Boltzmann equation at a constant relaxation time, on r²SCAN+U's bands with spin–orbit coupling", "program": "The DFT code and BoltzTraP2 26.3.1", "known_error": "In our only tests with gaps over 1 eV in r²SCAN, on three oxides and TiCoSb, whose gaps reach 2.2 eV, it fell short of all 14 measured coefficients, typically by a third."}, "notes": ["BoltzTraP2 interpolated the bands from 131 k-points that symmetry leaves distinct, and misses further points near the edges by about 1 meV.", "Each mass is that of one parabolic band with as many electrons and the same conductivity or Seebeck coefficient. Those are of the electrons alone, and count the undoped crystal's own among them.", "The values without an axis are for grains of all orientations side by side.", "While one sign of carrier conducts, the coefficient depends on how the relaxation time changes with energy, and not on its length. The second set of values has scattering in proportion to the density of states, which in doped crystals missed measurements by more, nearly always falling short, and sometimes had the wrong sign.", "The highest power factor is sought among the dopings of 10¹⁷ to 10²¹ per cm³ that give the coefficient the carriers' own sign, and leave the Fermi level within 0.5 eV of the gap.", "Doping only moves the Fermi level in the static crystal's bands, which is crude at 10²¹ per cm³. Phonon drag and polarons are left out, and whether the crystal can be so doped or so heated isn't calculated.", "The remaining notes are on the crystal's structure and ground state.", "In a compound of low-spin Fe, Co or Ni without moments, the gap in r²SCAN+U can be too wide as well as too narrow."], "caution": "Some of these results are doubtful; see the notes after them.", "values": {"net_doping_per_cm3": [1e+18, 1e+19, 1e+20, 1e+21], "seebeck_coefficient_microvolt_per_K": {"300 K": [-665, -468, -278, -117], "600 K": [-750, -553, -355, -162], "900 K": [-166, -541, -379, -179]}, "seebeck_coefficient_with_scattering_by_density_of_states_microvolt_per_K": {"300 K": [-567, -369, -181, -59], "600 K": [-682, -484, -289, -111], "900 K": [-271, -509, -336, -143]}, "seebeck_coefficient_by_axis_microvolt_per_K": {"a": {"300 K": [-672, -475, -284, -114], "600 K": [-745, -548, -351, -154], "900 K": [15, -514, -372, -171]}, "b": {"300 K": [-667, -470, -279, -118], "600 K": [-751, -553, -355, -161], "900 K": [-525, -566, -379, -178]}, "c": {"300 K": [-620, -423, -236, -132], "600 K": [-770, -576, -381, -206], "900 K": [166, -522, -412, -217]}}, "conductivity_over_relaxation_time_1e18_per_ohm_m_s": {"300 K": [0.008, 0.08, 0.77, 6.0], "600 K": [0.0053, 0.053, 0.52, 4.5], "900 K": [0.013, 0.041, 0.38, 3.4]}, "conductivity_over_relaxation_time_by_axis_1e18_per_ohm_m_s": {"a": {"300 K": [0.0098, 0.097, 0.94, 7.7], "600 K": [0.0065, 0.065, 0.64, 5.5], "900 K": [0.018, 0.049, 0.46, 4.0]}, "b": {"300 K": [0.012, 0.12, 1.2, 9.3], "600 K": [0.0081, 0.081, 0.8, 7.0], "900 K": [0.014, 0.061, 0.59, 5.2]}, "c": {"300 K": [0.0021, 0.021, 0.18, 1.0], "600 K": [0.0013, 0.013, 0.12, 1.1], "900 K": [0.0054, 0.011, 0.11, 1.0]}}, "undoped_seebeck_coefficient_microvolt_per_K": {"600 K": -31, "900 K": 47}, "undoped_seebeck_coefficient_with_scattering_by_density_of_states_microvolt_per_K": {"600 K": -332, "900 K": -87}, "undoped_seebeck_coefficient_by_axis_microvolt_per_K": {"a": {"600 K": 187, "900 K": 230}, "b": {"600 K": -599, "900 K": -419}, "c": {"600 K": 518, "900 K": 361}}, "undoped_conductivity_over_relaxation_time_1e18_per_ohm_m_s": {"600 K": 0.00024, "900 K": 0.012}, "undoped_conductivity_over_relaxation_time_by_axis_1e18_per_ohm_m_s": {"a": {"600 K": 0.00037, "900 K": 0.019}, "b": {"600 K": 0.00025, "900 K": 0.012}, "c": {"600 K": 0.00011, "900 K": 0.006}}, "undoped_carriers_of_each_sign_per_cm3": {"600 K": 2.4e+16, "900 K": 1.5e+18}, "fermi_level_above_the_conduction_band_bottom_eV": {"300 K": [-0.13, -0.07, -0.01, 0.07], "600 K": [-0.34, -0.22, -0.1, 0.04], "900 K": [-0.5, -0.38, -0.2, -0.01]}, "conductivity_mass_in_electron_masses": {"300 K": [3.5, 3.5, 3.7, 4.7], "600 K": [5.3, 5.3, 5.4, 6.2], "900 K": [7.3, 7.3, 7.4, 8.2]}, "seebeck_mass_in_electron_masses": {"300 K": [3.8, 3.8, 3.9, 4.4], "600 K": [3.7, 3.7, 3.7, 3.4], "900 K": [3.0, 3.0, 3.0, 2.7]}, "highest_power_factor_over_relaxation_time_1e10_W_per_m_K2_s": {"300 K": 8.9, "600 K": 12, "900 K": 11}, "doping_at_that_power_factor_per_cm3": {"300 K": 6e+20, "600 K": 7e+20, "900 K": 8e+20}, "seebeck_coefficient_at_that_power_factor_microvolt_per_K": {"300 K": -152, "600 K": -187, "900 K": -199}, "gap_of_these_bands_eV": 1.1}, "structure": {"cell": {"a": 5.307, "b": 12.716, "c": 5.315}, "sites": [["La", "4i", 0, 0.3674, 0], ["La", "4j", 0, 0.1336, 0.5], ["Ni", "2a", 0, 0, 0], ["O", "4i", 0, 0.157, 0], ["O", "4j", 0, 0.3123, 0.5], ["O", "8o", 0.2484, 0, 0.2373]], "relaxed_in": "r²SCAN+U (U = 2.4 eV on Ni)", "starting_structure": "a calculated one from the Alexandria database"}, "ground_state": {"method": "r²SCAN+U", "program": "dft", "energy_above_hull_meV_per_atom": 81, "magnetic_order": "none"}, "notes_on_the_results": {"notes": ["The undoped crystal's own electrons and holes change the coefficient by 10 μV/K or more up to 10¹⁹ per cm³ at 900 K, and the second set's often at heavier doping and lower temperature too. Those values hang on the gap, and on giving electrons and holes the same relaxation time. HSE06 gives these bands a gap of 2.18 eV.", "The bands have a gap of 1.10 eV, against a gap of 1.11 eV without spin–orbit coupling. r²SCAN+U puts empty f bands too low and filled ones too high, so these results would be unreliable if the narrow f bands of La lay near a band edge, which this calculation doesn't tell.", "Within 0.3 eV of their bottom, the conduction bands have minima at the zone-boundary point k = (0, 0, 0.5) (one valley). Here k is in the reciprocal axes of the conventional cell. Valleys with a barrier of under 15 meV between them count as one.", "The undoped values hang on the gap, and the coefficient above all on the assumption that electrons and holes have the same relaxation time. At 900 K the two sets disagree even in its sign, so the bands alone don't settle it. At 600 K they hold only for a perfect crystal, since a real one's defects can outnumber so few carriers. At 600 K the coefficient can be tens of μV/K off, since the sums count no state over 18 kT from the Fermi level. At 300 K the gap is too wide for the sums to give them."]}, "run_times": {"this_property": ["r²SCAN+U+SOC single point with band energies, 2 runs (13 atoms, 75 k-points): 29 s (bands at 42 k-points) and 54 s (bands at 125 k-points) on 16 vCPUs (Intel Xeon).", "BoltzTraP2, band interpolation and Boltzmann transport (13 atoms, 11 bands, 131 irreducible k-points): 5 s on 4 vCPUs (Intel Xeon).", "BoltzTraP2, band interpolation and search for valleys (13 atoms, 11 bands, 131 irreducible k-points): 2 s on 4 vCPUs (Intel Xeon).", "Together these used 23 vCPU-minutes."]}}